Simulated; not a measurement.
{"property": "capture of carriers at a defect's level", "host": "Hf₀.₅Zr₀.₅O₂ in hafnia's polar orthorhombic form, with Hf and Zr in alternate (001) planes", "formula": "HfZrO4", "space_group": "Pc", "defect": "C on a site of O next to Si on a site of Hf", "symbol": "C_O–Si_Hf", "level": "(+2/+1)", "method": "Every value is calculated by DFT, and not measured, in our plane-wave PAW DFT code. Each is under its method's name: the screened hybrid HSE06; DD-r²SCAN, which is r²SCAN with a share of 1/ε∞ = 0.205 of unscreened exact exchange; the middle-range hybrid HISS; or plain r²SCAN, whose gap is too narrow. The cell has 144 sites, on r²SCAN's lattice, with one mean-value k-point and smooth cutoffs centred on 510 eV (HSE06 and HISS) and 540 eV (DD-r²SCAN and r²SCAN). Each charge's start came from a search of many sites, shapes and spins in r²SCAN and HSE06, on an earlier build. HSE06 relaxed those starts. To find two states that a downhill path joins, one charge's structure is then given the other charge and relaxed. Each method relaxed both states at those spins, and followed each along the line through the minima, with closed shells kept unpolarised. Lower electronic states were searched for at both minima's structures, and not at the other points. The points take a looser SCF tolerance than the default, which moved a test's energy by under 0.2 meV. Where the carrier leaves its orbital on the defect, the difference of the two curves is extended as a straight line. Levels have Kumagai and Oba's correction (Phys. Rev. B 89, 195205), and count from that method's own band edges. The ions beyond the cell are added, as a second vibration that a point charge displaces, to the relaxation energies, Huang–Rhys factors, light, barriers and cross-sections. Cross-sections follow Alkauskas, Yan and Van de Walle (Phys. Rev. B 90, 075202), on each method's anharmonic curves. All take HSE06's electron–phonon coupling with the bands within 26 meV of the edge, uncorrected for the cell's charge, and a point charge's Sommerfeld factor at HSE06's harmonic mean mass. That analysis is by our own code. There is no spin–orbit coupling, dispersion term, vibrational entropy or narrowing of the gap by vibrations.", "lab_check": {"result": "This kind missed most of the marks that were set before it was compared with measurements. Only its levels passed. The figures are HSE06's, mostly for Si, Ge and GaN, and no gate oxide or silicon nitride was checked.", "levels": "Passed in HSE06 and DD-r²SCAN, and missed in the other two. 55 of 57 were found, and missed by 0.13 eV on average (10% of the gap), and by up to 0.67. DD-r²SCAN's missed by 0.13, HISS's by 0.18 and r²SCAN's by 0.28. Differences within a host missed by 0.14 eV, which is 90% of their mean size, though those over 0.2 eV had the right sign in 93% of pairs. The only three in oxides (Ga₂O₃ and ZnO) were all about 0.4 eV too shallow (34 to 71% of their depth). HSE06's gaps of GaN and AlN are 8% too narrow, and the other hybrids' 5 to 16% too wide. Oxides' gaps may be further off.", "relaxation_energies": "Missed. 20 were too large by 0.17 eV on average (53% of the measured mean), as an offset and not a factor, and the other hybrids' were larger still. In GaN about 0.07 eV of that comes from how the measured ones are defined. Changes within a host were good to 28%, and those over 0.1 eV had the right sign in 96% of pairs. Ten phonon energies were 37% too low, largely as they leave out the ions beyond the cell.", "light": "Missed. All 16 energies were too low, by 0.45 eV on average (17%; DD-r²SCAN's missed by 12% and HISS's by 11%) and by up to 1.3 in ZnO, though changes over 0.2 eV within a host all had the right sign. Ten widths in GaN were within 11% on average, but their order was unreliable.", "cross_sections": "Missed badly. 30 of 44 got a value. The 16 that release under three times their relaxation energy were off by a median factor of 10, and by up to 10⁵. The other 14 were off by a median factor of about 6,000, and by up to 10¹⁰ or more, nearly all too low, as were all 7 at attractive centres.", "barriers": "Missed. The cross-sections' own had a value for only 11, which missed by 0.02 eV on average, or as much as their size. Of the 16 classical barriers on the curves, 8 were under 0.1 eV, and the rest were 0.12 to 2.3 eV. So a high barrier or a small cross-section here doesn't show that the real capture is slow."}, "known_error": "A random sample, of 69 levels of 25 defects, was repeated in HSE06 in a cell about twice as large, at one k-point. In gaps over 2 eV the levels moved by 0.3% of the gap on average, the relaxation energies by 1.5% of their mean and the barriers by 5% of theirs. In narrower gaps those were 1.3%, 7% and 27%, the last mostly in a few cases. Cross-sections typically moved under twofold, but at worst by over 10⁵ (in Ge). By the later, fuller set of those repeats, about one in nine distances between the minima, and one in seven Huang–Rhys factors, moved by 10% or more. Searching 26 crossings in all coordinates changed their barriers by about 20% of their mean, and lowered 5 by over 0.1 eV. In a small cell, VASP's HSE06 repeated 172 sums of the two relaxation energies to 0.3% of their mean in the wider gaps, and to 0.5% in the narrower. In one more it ended in another electronic state, and was 55% higher. A barrier that rests on an extended curve is rough. Searching 61 defects again, with three times the random moves, found a lower state at 7 of their 183 stable charges (4%).", "definitions": "Q is the mass-weighted distance along the straight line from the higher charge's minimum (x = 0) to the lower's (x = 1). A charge's relaxation energy is its energy at the other's structure above its own minimum. Its phonon energy is from the cell's curvature along Q about that minimum, and its Huang–Rhys factor counts the phonons in its relaxation. A barrier on the curves is the least classical energy at which the two states meet, with the carrier at its band's edge. Tunnelling or a crossing off the line can make a real activation energy far lower, and a repulsive centre's field adds to it. Marcus's is (released − λ)²/4λ, for the mean relaxation energy λ, where the two are within twofold. A capture is inverted if it releases more than the final charge's relaxation energy. Light's energies are vertical ones, between the level and that band's edge. They're given where they lie in the gap and both charges keep the carrier on the defect, and don't show that it glows. A width is at half height, for a Gaussian. It takes one vibration along the line for all those in the cell, and so is narrower than they would give wherever soft and stiff ones both take part. A cross-section is for direct capture by many phonons alone, into one final structure, and is the coefficient over √(3kT/m), with the density-of-states mass. It leaves out capture through excited or hydrogen-like states, other vibrations, Auger capture and light, so a real one can be far larger. The carrier is taken to be in its band, though many oxides trap holes by themselves. A host's atom between the sites, with an empty site beside it, has sometimes just swung aside by about 1 Å, with its bonds whole. A small v is a vacancy.", "notes_with_values_in_HSE06_unless_they_name_another_method": ["In this host HSE06 traps a hole with no defect, about 0.35 eV from its band's edge. So a defect binds one only by as much as its level is deeper than that.", "Some of these results are doubtful; see the notes after them."], "band_gap_eV": {"HSE06": 5.62, "DD-r²SCAN": 6.33, "HISS": 6.49, "r²SCAN": 4.47}, "level_above_valence_band_eV": {"HSE06": 4.85, "DD-r²SCAN": 5.23, "HISS": 5.55, "r²SCAN": 4.02}, "distance_between_the_minima_u½Å": {"HSE06": 2.62, "DD-r²SCAN": 2.7, "HISS": 2.65, "r²SCAN": 2.57}, "longest_move_of_an_atom_Å": {"HSE06": 0.18, "DD-r²SCAN": 0.19, "HISS": 0.18, "r²SCAN": 0.18}, "part_of_each_relaxation_energy_from_ions_beyond_the_cell_eV": 0.29, "states": [{"charge": 2, "net_spin_μB": 0, "structure_in_HSE06": "One Si lies 0.57 Å from a 7-fold site of Hf, with 4 O at 1.68 to 1.91 Å and 1 C at 1.88 Å. One C lies between the sites, with 2 O at 1.44 to 1.47 Å, 1 Si at 1.88 Å and 2 Zr at 2.43 to 2.80 Å. A 4-fold site of O is empty, 2.53 Å from the Si and 1.54 Å from the C. Those two atoms are 1.88 Å apart.", "relaxation_energy_eV": {"HSE06": 1.06, "DD-r²SCAN": 1.12, "HISS": 1.15, "r²SCAN": 0.97}, "phonon_energy_meV": {"HSE06": 30, "DD-r²SCAN": 31, "HISS": 32, "r²SCAN": 29}, "Huang_Rhys_factor": {"HSE06": 29.0, "DD-r²SCAN": 31.0, "HISS": 31.0, "r²SCAN": 27.0}}, {"charge": 1, "net_spin_μB": 1, "structure_in_HSE06": "One Si lies 0.56 Å from a 7-fold site of Hf, with 4 O at 1.69 to 1.88 Å and 1 C at 1.88 Å. One C lies between the sites, with 2 O at 1.43 to 1.49 Å, 1 Si at 1.88 Å and 2 Zr at 2.36 to 2.76 Å. A 4-fold site of O is empty, 2.53 Å from the Si and 1.60 Å from the C. Those two atoms are 1.88 Å apart.", "relaxation_is_a_rough_one_from_an_extended_curve_in": "HSE06, DD-r²SCAN, HISS and r²SCAN", "relaxation_energy_eV": {"HSE06": 0.82, "DD-r²SCAN": 0.9, "HISS": 0.96, "r²SCAN": 0.73}, "phonon_energy_meV": {"HSE06": 28, "DD-r²SCAN": 29, "HISS": 30, "r²SCAN": 26}, "Huang_Rhys_factor": {"HSE06": 22.0, "DD-r²SCAN": 25.0, "HISS": 26.0, "r²SCAN": 21.0}}], "electron_capture": {"reaction": "C_O–Si_Hf(+2) + e⁻ → C_O–Si_Hf(+1)", "centre": "attractive", "energy_released_eV": {"HSE06": 0.77, "DD-r²SCAN": 1.1, "HISS": 0.95, "r²SCAN": 0.45}, "barrier_rests_on_an_extended_curve_in": "HSE06, DD-r²SCAN, HISS and r²SCAN", "barrier_on_the_curves_eV": {"HSE06": 0.0, "DD-r²SCAN": 0.01, "HISS": 0.0, "r²SCAN": 0.03}, "Marcus's_barrier_eV": {"HSE06": 0.01, "DD-r²SCAN": 0.0, "HISS": 0.0, "r²SCAN": 0.05}, "absorbed_light_that_frees_the_carrier_eV": {"HSE06": 1.83, "DD-r²SCAN": 2.21, "HISS": 2.09, "r²SCAN": 1.41}, "doubts_on_the_cross_section": "A value over 2.4e-14 cm² passes what s-wave scattering allows at 300 K, so it only shows that the capture is very fast.", "direct_multiphonon_cross_section_at_300_K_cm²": {"HSE06": 2.4e-13, "DD-r²SCAN": 1.9e-13, "HISS": 2.3e-13, "r²SCAN": 7.6e-14}, "its_range_among_the_hybrids_in_decades": 0.1, "in_HSE06": {"coupling_eV_per_u½Å": 0.024, "coupling_taken_at": "C_O–Si_Hf(+1)", "Sommerfeld_factor_at_300_K": 18.0, "coefficient_at_300_K_cm³_per_s": 2.1e-06, "cross_section_cm²": {"150 K": 5.4e-13, "450 K": 1.4e-13}, "its_activation_energy_near_300_K_eV": -0.03}}, "hole_capture": {"reaction": "C_O–Si_Hf(+1) + h⁺ → C_O–Si_Hf(+2)", "centre": "repulsive", "energy_released_eV": {"HSE06": 4.85, "DD-r²SCAN": 5.23, "HISS": 5.55, "r²SCAN": 4.02}, "barrier_on_the_curves_eV": {"HSE06": "over 2.5", "DD-r²SCAN": "over 2.5", "HISS": "over 2.5"}, "Marcus's_barrier_eV": {"HSE06": "over 2.5", "DD-r²SCAN": "over 2.5", "HISS": "over 2.5", "r²SCAN": "over 2.5"}, "emitted_light_eV": {"HSE06": 3.79, "DD-r²SCAN": 4.12, "HISS": 4.4, "r²SCAN": 3.05}, "its_width_at_0_K_eV": {"HSE06": 0.52, "DD-r²SCAN": 0.53, "HISS": 0.54, "r²SCAN": 0.51}, "doubts_on_the_cross_section": "In HSE06 the capture releases over three times its relaxation energy, where one vibration gives far too little, and other routes usually take over.", "direct_multiphonon_cross_section_at_300_K_cm²": {"HSE06": "under 1e-24", "DD-r²SCAN": "under 1e-24", "HISS": "under 1e-24", "r²SCAN": "under 1e-24"}, "in_HSE06": {"coupling_eV_per_u½Å": 0.0056, "coupling_taken_at": "C_O–Si_Hf(+1)", "Sommerfeld_factor_at_300_K": 0.016}}, "agreement_between_methods": {"the_level_lies": {"in the gap's upper half": "HSE06, DD-r²SCAN, HISS and r²SCAN"}, "the_lower_barrier_on_the_curves_is": {"the electron's": "HSE06, DD-r²SCAN, HISS and r²SCAN"}, "the_electron's_capture_is": {"not inverted": "HSE06, HISS and r²SCAN", "inverted": "DD-r²SCAN"}, "the_hole's_capture_is": {"inverted": "HSE06, DD-r²SCAN, HISS and r²SCAN"}, "range_of_λ_among_the_hybrids_as_percent_of_its_mean": 12}, "atoms_in_HSE06": {"orbital_that_takes_the_carrier": "By Löwdin's projections at x = 0.5 and one k-point, which can make like atoms differ, it has 46% on Zr1 (mostly d) and 17% on Hf1 (mostly d), and 7% on the half of the atoms that is furthest from the defect.", "bonds_and_near_distances_that_change_most_Å_from_+2_to_+1": ["Zr1–Hf1 3.59 → 3.36", "Zr1–O12 2.122 → 2.237", "O7–Zr3 2.131 → 2.030", "Zr1–O10 2.101 → 2.198", "Zr4–O8 2.560 → 2.469", "Zr1–C1 2.428 → 2.356", "Zr1–O11 2.025 → 2.090"], "columns": "atom | place at x = 0, in Å from the defect's middle | move to x = 1, in Å | moments at x = 0 and 1, in μB | Bader charges likewise", "nearest_atoms": ["Si1 | 0.44 -0.54 -1.21 | 0.00 -0.01 0.01 | 0.00 0.01 | 3.19 3.18", "C1 | 0.50 -0.02 0.59 | 0.04 -0.07 0.03 | 0.00 0.04 | -0.16 -0.19", "O1 | 0.88 -1.15 1.40 | 0.07 -0.09 -0.02 | 0.00 0.01 | -1.27 -1.28", "O2 | 1.68 0.86 0.69 | 0.05 -0.06 -0.03 | 0.00 0.02 | -1.26 -1.25", "O3 | -0.42 -1.96 -1.49 | 0.00 -0.02 0.01 | 0.00 0.00 | -1.54 -1.54", "O4 | 1.35 0.75 -1.94 | 0.00 0.00 0.01 | 0.00 0.00 | -1.51 -1.51", "O5 | 2.00 -1.44 -1.38 | 0.00 -0.01 -0.02 | 0.00 0.00 | -1.49 -1.48", "O6 | -1.08 0.47 -1.78 | 0.02 -0.02 0.01 | 0.00 0.01 | -1.48 -1.49", "Zr1 | 0.20 1.96 1.97 | -0.10 -0.08 -0.12 | 0.00 0.43 | 2.64 2.33", "Hf1 | -2.20 1.98 -0.70 | 0.04 -0.02 0.06 | 0.00 0.21 | 2.76 2.62", "O7 | -1.59 2.79 1.12 | -0.08 0.13 0.02 | 0.00 0.04 | -1.39 -1.40", "Zr2 | -2.56 -0.54 2.00 | -0.01 0.02 -0.03 | 0.00 0.05 | 2.73 2.70", "O8 | -3.33 0.78 0.60 | -0.07 0.05 0.02 | 0.00 0.01 | -1.39 -1.41", "O9 | -1.15 0.57 3.09 | -0.01 -0.01 0.00 | 0.00 0.01 | -1.40 -1.41", "O10 | 1.54 0.93 3.22 | 0.00 -0.01 -0.03 | 0.00 0.01 | -1.38 -1.38", "O11 | 1.02 3.61 1.11 | 0.02 -0.02 -0.03 | 0.00 0.01 | -1.37 -1.38", "O12 | -0.46 2.94 3.73 | -0.01 -0.01 0.00 | 0.00 0.01 | -1.38 -1.38", "Zr3 | -2.50 4.56 1.88 | -0.01 0.05 0.01 | 0.00 0.02 | 2.76 2.74", "Zr4 | -5.16 1.96 1.95 | 0.00 0.00 -0.02 | 0.00 0.00 | 2.75 2.74"]}, "curves_in_HSE06": {"columns": "x | Q in u½Å | the cell's energy in eV above its own minimum, of C_O–Si_Hf(+2) | of C_O–Si_Hf(+1). Brackets mark a point that the curve leaves out, as one charge's electrons are changing their state there or before it, and a dash one that wasn't obtained.", "points": ["-1.89 | -4.94 | 2.592 | –", "-1.37 | -3.60 | 1.395 | –", "-0.89 | -2.35 | 0.596 | –", "-0.43 | -1.12 | 0.138 | (0.648)", "0.00 | 0.00 | 0.000 | (0.471)", "0.25 | 0.66 | 0.048 | 0.312", "0.50 | 1.31 | 0.191 | 0.151", "0.75 | 1.97 | 0.432 | 0.040", "1.00 | 2.62 | 0.770 | 0.000", "1.47 | 3.86 | 1.681 | 0.158", "1.91 | 5.02 | 2.847 | 0.614", "2.36 | 6.19 | 4.343 | 1.410", "2.82 | 7.41 | 6.209 | 2.608"]}, "host_crystal": {"primitive_cell_Å": ["0.0000 5.0511 0.0000", "-0.0077 0.0000 5.0781", "5.2654 0.0000 -0.0080"], "supercell_matrix": [[-2, 1, -1], [1, -2, -1], [-1, -2, 1]], "nearest_image_Å": 12.5, "means_over_directions_in_r²SCAN": {"optical_permittivity": 4.88, "static_permittivity": 23.6, "mean_longitudinal_optical_phonon_meV": 83}, "masses_of_one_band_and_valley_in_HSE06": {"electron": {"density_of_states": 1.8, "harmonic_mean": 1.8}, "hole": {"density_of_states": 2.5, "harmonic_mean": 1.7}}}, "notes_on_the_results": {"notes_with_values_in_HSE06_unless_they_name_another_method": ["In C_O–Si_Hf(+2), C has left its site.", "This C_O–Si_Hf(+1) lies 1.43 eV above the lowest that was found at that charge, which lies on site 2 of O's 4 kinds (2 Hf and 1 Zr at a mean 2.11 Å in the crystal). The level between the two charges' lowest states, which needs a change of site, is at 3.42 eV from the valence band's edge.", "In C_O–Si_Hf(+1), C has left its site."]}, "run_times": ["HSE06 relaxation and search for lower electronic states in our DFT code, 4 runs (144 atoms): 30 to 52 s each on one H100.", "HSE06 in our DFT code: both charges' relaxations, the points of both curves, and the searches for lower electronic states (144 atoms): 217 s on one H100.", "HSE06 relaxation of the perfect supercell, and band edges in the primitive cell, in our DFT code (144 atoms): 24 s on one H200.", "HSE06 electron–phonon couplings with the band edges in our DFT code (144 atoms): 118 s on one H100.", "DD-r²SCAN in our DFT code: both charges' relaxations, the points of both curves, and the searches for lower electronic states (144 atoms): 268 s on one H100.", "DD-r²SCAN relaxation of the perfect supercell, and band edges in the primitive cell, in our DFT code (144 atoms): 24 s on one H200.", "HISS in our DFT code: both charges' relaxations, the points of both curves, and the searches for lower electronic states (144 atoms): 337 s on one H100.", "HISS relaxation of the perfect supercell, and band edges in the primitive cell, in our DFT code (144 atoms): 34 s on one H200.", "r²SCAN in our DFT code: both charges' relaxations, the points of both curves, and the searches for lower electronic states (144 atoms): 861 s on 32 vCPUs (Intel Xeon 6975P-C).", "r²SCAN relaxation of the perfect supercell, and band edges in the primitive cell, in our DFT code (144 atoms): 17 s on 32 vCPUs (AMD EPYC)."]}